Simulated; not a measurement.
{"formula": "Ca2BiSbO6", "space_group": "P2_1/m", "property": "effective masses", "method": {"name": "r²SCAN without spin–orbit coupling or phonons, as the bare bands' conductivity masses, averaged over each edge's carriers at 300 K", "program": "The DFT code and BoltzTraP2 26.3.1", "known_error": "In our tests against HSE06 with spin–orbit coupling, r²SCAN's mean masses were 8% off for the electrons of 12 semiconductors and 13% off for the holes of nine, which were mostly too light."}, "notes": ["A carrier's mass is the harmonic mean over directions.", "The distance to the next band is the least at one k-point, among the states within 0.1 eV of the edge.", "Spin–orbit coupling on its heavy atoms can change the masses markedly.", "Coordinates of k are in the reciprocal axes of the conventional cell.", "The remaining notes are on the crystal's structure and ground state.", "The gap in r²SCAN is typically 20 to 30% too narrow, by our tests.", "With spin–orbit coupling a gap in r²SCAN is usually too narrow, so it needn't be nearer the real one than the gap without."], "values": {"electron_mass_mₑ": 0.61, "electron_masses_by_direction_mₑ": {"at 12° from [10−1]": 0.42, "at 14° from [101]": 0.66, "along b": 0.93}, "electron_density_of_states_mass_mₑ": 0.63, "effective_density_of_conduction_states_at_300_K_per_cm3": 1.3e+19, "conduction_bottom_at": "zone-boundary point k = (0.5, 0, 0)", "distance_to_the_next_conduction_band_eV": 1.03, "hole_mass_mₑ": 0.98, "hole_masses_by_direction_mₑ": {"along b": 0.47, "at 17° from c": 1.6, "at 17° from the normal to the bc plane": 3.4}, "hole_density_of_states_mass_mₑ": 1.2, "effective_density_of_valence_states_at_300_K_per_cm3": 3.4e+19, "valence_top_at": "zone-boundary point k = (0.5, 0, −0.5)", "distance_to_the_next_valence_band_eV": 0.75}, "structure": {"cell": {"a": 5.718, "b": 8.108, "c": 5.92, "beta": 90.62}, "sites": [["Ca", "2e", 0.0066, 0.25, 0.4443], ["Ca", "2e", 0.4932, 0.25, 0.9465], ["Bi", "2a", 0, 0, 0], ["Sb", "2d", 0.5, 0, 0.5], ["O", "2e", 0.6126, 0.25, 0.5532], ["O", "2e", 0.8608, 0.25, 0.0752], ["O", "4f", 0.2119, 0.0591, 0.6639], ["O", "4f", 0.3418, 0.0568, 0.2128]], "relaxed_in": "r²SCAN", "starting_structure": "a calculated one from the Alexandria database"}, "ground_state": {"method": "r²SCAN", "program": "dft", "energy_above_hull_meV_per_atom": 93, "magnetic_order": "none"}, "run_times": {"this_property": ["r²SCAN single point with band energies, 6 runs (20 atoms, 36 k-points): from 9 s (bands at 33 k-points) to 48 s (bands at 320 k-points) on 16 vCPUs, summing to 2.0 min.", "BoltzTraP2, band interpolation and Boltzmann transport (20 atoms, 2 bands, 593 irreducible k-points): 26 s on 4 vCPUs (AMD EPYC).", "Together these used 34 vCPU-minutes."]}}